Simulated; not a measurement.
{"formula": "SrAg2S2", "space_group": "P-3m1", "property": "quasiparticle band gap", "method": {"name": "G₀W₀ from r²SCAN with the DFT code's correction for the incomplete basis, without phonons or spin–orbit coupling, but for the values that name the coupling", "program": "The DFT code, with the basis correction from", "known_error": "In our tests on 29 compounds of Ag, G₀W₀ from r²SCAN with the basis correction and the self-energy's diagonal alone missed 16 measured band gaps by 0.2 eV on average (by 7% in the median) and by 0.4 at worst, and was too wide in 4 and too narrow in 12. It lay from 0.27 eV below to 0.70 eV above the 13 measured optical gaps, which excitons can lower, and differed from them by 9% in the median. Spin–orbit coupling was included in those tests."}, "notes": ["For the gap with spin–orbit coupling, each band edge is moved as the coupling moves it in r²SCAN."], "structure": {"cell": {"a": 4.282, "c": 7.02}, "sites": [["Ag", "2d", "1/3", "2/3", 0.379], ["Sr", "1a", 0, 0, 0], ["S", "2d", "1/3", "2/3", 0.7603]], "relaxed_in": "r²SCAN", "starting_structure": "a calculated one from the Alexandria database"}, "values": {"band_gap_eV": 2.13, "gap_type": "direct", "valence_top_at": "Γ", "conduction_bottom_at": "Γ", "least_direct_gap_eV": 2.13, "numerical_error_eV": 0.25, "quasiparticle_weight_at_valence_top": 0.76, "quasiparticle_weight_at_conduction_bottom": 0.8, "gap_between_the_same_states_in_r²SCAN_eV": 1.26, "gap_between_the_same_states_with_bare_exchange_eV": 8.0, "band_gap_with_spin_orbit_eV": 2.12, "least_direct_gap_with_spin_orbit_eV": 2.12}, "ground_state": {"method": "r²SCAN", "program": "dft", "energy_above_hull_meV_per_atom": 2, "band_gap_eV": 1.26, "magnetic_order": "none"}, "notes_on_the_results": {"notes": ["On 144 k-points, with the screening and the empty bands cut off at 100 eV, G₀W₀'s gap is an unconverged 1.71 eV between the final edge states. Extrapolating the mesh, from 72 and 144 points, changes that by +0.01 eV. The DFT code's own correction for the incomplete basis, taken from two further runs on that finer mesh, one without it and one with it and with the program's own choice of bands and screening cutoff, changes it by +0.41 eV. The numerical error is about ±0.25 eV, mostly from the basis. The basis's share of that error isn't measured for this crystal, but is taken as 40% of the correction, and at least 0.25 eV.", "The compact d levels of Ag converge very slowly with the basis in GW, so where they form a band edge, the gap rests on the DFT code's correction for that basis, and may be off by a few tenths of an eV.", "Spin–orbit coupling changes r²SCAN's gap by under 0.02 eV.", "As is usual, this G₀W₀ takes only the self-energy's diagonal, and linearises the quasiparticle equation. The weights Z are from the runs without the basis correction.", "The DFT code gives the quasiparticle levels and their correction for the basis, and our own scripts extrapolate them in k-points and interpolate them onto a denser mesh of k-points."]}, "run_times": {"this_property": ["G₀W₀@r²SCAN quasiparticle energies with their ground state (5 atoms, 72 k-points, 283 bands, 100 eV screening cutoff): 28 s on 4 vCPUs (Intel Xeon).", "G₀W₀@r²SCAN quasiparticle energies with their ground state (5 atoms, 144 k-points, 283 bands, 100 eV screening cutoff): 21 s on 16 vCPUs (Intel Xeon).", "r²SCAN single point with band energies (5 atoms, 108 k-points, bands at 24 k-points): 7 s on 4 vCPUs (Intel Xeon).", "G₀W₀@r²SCAN quasiparticle energies without the basis correction, with their ground state (5 atoms, 144 k-points, 283 bands, 100 eV screening cutoff): 81 s on 4 vCPUs (Intel Xeon).", "G₀W₀@r²SCAN quasiparticle energies with the basis correction, with their ground state (5 atoms, 144 k-points, 182 bands, 100 eV screening cutoff): 78 s on 4 vCPUs (Intel Xeon).", "r²SCAN+SOC single point with band energies (5 atoms, 108 k-points, with a search for the band edges over many further k-points): 8 s on 16 vCPUs (Intel Xeon).", "Together these used 21 vCPU-minutes."]}}